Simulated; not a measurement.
{"formula": "CrNiAl12", "space_group": "Amm2", "property": "plasma frequency and Fermi velocity", "method": {"name": "r²SCAN", "program": "The DFT code and BoltzTraP2 26.3.1", "known_error": "In our tests on 28 metals, its plasma frequencies missed the measured ones by 13% in the median and were mostly too high, most of all in the magnets Fe and FeSn, at 1.7 and 2.6 times the measured."}, "notes": ["BoltzTraP2 interpolated the bands from 4283 irreducible k-points. The sums over the Fermi surface are at 300 K, without spin–orbit coupling. The plasma frequency is Drude's, unscreened. All electrons are taken to have one mean free path λ, which isn't calculated. Correlations that make electrons heavier are left out.", "These are the figures of the magnetic order that is given, and can change much with that order.", "The remaining notes are on the crystal's structure and ground state.", "r²SCAN puts the magnetic metals Cr, Fe and Co too low in energy beside many of their compounds, so one that has been made can seem unstable, most of all where that element is among its competing phases.", "r²SCAN can give a metal moments that are too large, or that the real one lacks, and can choose the wrong order."], "structure": {"cell": {"a": 8.699, "b": 7.457, "c": 6.53}, "sites": [["Cr", "2a", 0, 0, 0], ["Ni", "2b", 0.5, 0, 0.0673], ["Al", "4c", 0.1513, 0, 0.6802], ["Al", "4c", 0.3467, 0, 0.3856], ["Al", "4d", 0, 0.181, 0.3284], ["Al", "4e", 0.5, 0.1827, 0.7389], ["Al", "8f", 0.2526, 0.1781, 0.0285]], "relaxed_in": "r²SCAN", "starting_structure": "a calculated one, made by putting other elements into a structure from the Materials Project or the Crystallography Open Database and relaxing it with the learned potential PET-OMat"}, "values": {"plasma_frequency_eV": 2.55, "rms_fermi_velocity_1e5_m_per_s": 3.53, "resistivity_times_mean_free_path_1e-16_ohm_m2": 30.9, "lowest_plasma_frequency_eV": 1.67, "highest_plasma_frequency_eV": 3.53, "resistivity_times_mean_free_path_along_best_axis_1e-16_ohm_m2": 17.6, "resistivity_times_mean_free_path_along_worst_axis_1e-16_ohm_m2": 62.4}, "ground_state": {"method": "r²SCAN", "program": "dft", "energy_above_hull_meV_per_atom": 56, "magnetic_order": "antiferromagnetic"}, "notes_on_the_results": {"notes": ["The plasma frequency is 3.53 eV along c, 2.05 along a and 1.67 along b, with a root mean square of 2.55. On their own k-mesh, these sums have 0.30 states per eV and atom at the Fermi level.", "The resistivity times λ is 17.6 × 10⁻¹⁶ Ω m² along c, 41.0 along a and 62.4 along b, with a harmonic mean of 30.9."]}, "run_times": {"this_property": ["r²SCAN single point with band energies, 21 runs (28 atoms, 240 k-points, spin-polarised): from 65 s (bands at 93 k-points) to 3.8 min (bands at 536 k-points) on 16 vCPUs (AMD EPYC), summing to 53 min.", "BoltzTraP2, band interpolation and Boltzmann transport, 5 runs (28 atoms, 16 bands): from 3 s (93 irreducible k-points) to 19 s (1,586 irreducible k-points) on 4 vCPUs (Intel Xeon), summing to 38 s.", "BoltzTraP2, band interpolation and Boltzmann transport (28 atoms, 16 bands, 4,283 irreducible k-points): 62 s on 32 vCPUs (Intel Xeon).", "Together these used 15 vCPU-hours."]}}